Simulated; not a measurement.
{"formula": "PbC2O4·2H2O", "space_group": "Pnma", "property": "electric field gradients and quadrupole couplings", "method": {"name": "r²SCAN+rVV10", "program": "dft", "known_error": "In our tests on 74 crystals, 83 quadrupole couplings of various elements lay typically 10% from the measured ones, and within 25% four times in five, though small ones can be far off."}, "notes": ["The gradients are for atoms at rest. Vzz is the tensor's principal value of largest size. A coupling is the size of eQVzz/h, for the isotope's tabulated quadrupole moment Q (Stone, IAEA, INDC(NDS)-0833, 2021). A site's number counts its element's sites in the structure's order.", "Spin–orbit coupling is left out, which can move the gradients at and beside Pb. In our tests it moved some heavy elements' by next to nothing, and Bi's in Bi₂Se₃ by over half.", "We haven't compared a gradient at Pb with measurement, so the known error doesn't cover it.", "Our tests had no ²H. Where water or a CH₃, NH₃ or NH₄ group turns, a measured coupling is an average, and can be far smaller.", "The remaining notes are on the crystal's structure and ground state.", "The gap in r²SCAN+rVV10 is typically 20 to 30% too narrow, by our tests."], "caution": "Some of these results are doubtful; see the notes after them.", "structure": {"cell": {"a": 9.454, "b": 7.719, "c": 7.426}, "sites": [["Pb", "4c", 0.099, 0.25, 0.0443], ["H", "8d", 0.1034, 0.6515, 0.672], ["H", "8d", 0.1645, 0.1494, 0.4564], ["C", "8d", 0.1304, 0.6493, 0.2744], ["O", "4c", 0.1154, 0.25, 0.5052], ["O", "4c", 0.3627, 0.25, 0.2405], ["O", "8d", 0.0486, 0.5746, 0.1655], ["O", "8d", 0.2105, 0.5737, 0.3833]], "relaxed_in": "r²SCAN+rVV10", "starting_structure": "a calculated one from the Materials Project"}, "values": {"sites": {"Pb": {"Vzz_1e21_V_per_m2": -4.58, "asymmetry": 0.99}, "H1": {"Vzz_1e21_V_per_m2": 4.13, "asymmetry": 0.08, "isotope": "2H", "quadrupole_coupling_size_MHz": 0.285, "highest_NQR_line_MHz": 0.22}, "H2": {"Vzz_1e21_V_per_m2": 3.7, "asymmetry": 0.1, "isotope": "2H", "quadrupole_coupling_size_MHz": 0.256, "highest_NQR_line_MHz": 0.198}, "C": {"Vzz_1e21_V_per_m2": 3.87, "asymmetry": 0.28}, "O1": {"Vzz_1e21_V_per_m2": -13.1, "asymmetry": 0.91, "Vzz_axis": "at 89° to the line to its nearest atom, an H", "isotope": "17O", "quadrupole_coupling_size_MHz": 8.14, "highest_NQR_line_MHz": 2.19}, "O2": {"Vzz_1e21_V_per_m2": -13.7, "asymmetry": 0.92, "Vzz_axis": "at 89° to the line to its nearest atom, an H", "isotope": "17O", "quadrupole_coupling_size_MHz": 8.51, "highest_NQR_line_MHz": 2.28}, "O3": {"Vzz_1e21_V_per_m2": -10.7, "asymmetry": 0.72, "Vzz_axis": "at 89° to its shortest bond (to C)", "isotope": "17O", "quadrupole_coupling_size_MHz": 6.61, "highest_NQR_line_MHz": 1.83}, "O4": {"Vzz_1e21_V_per_m2": -12.0, "asymmetry": 0.52, "Vzz_axis": "at 89° to its shortest bond (to C)", "isotope": "17O", "quadrupole_coupling_size_MHz": 7.42, "highest_NQR_line_MHz": 2.12}}}, "ground_state": {"method": "r²SCAN+rVV10", "program": "dft", "energy_above_hull_meV_per_atom": 55, "magnetic_order": "none"}, "notes_on_the_results": {"notes": ["By Löwdin's projections, O1's p orbital along the axis of Vzz holds 1.94 electrons, and the two across it 1.58 each on average; O2's p orbital along the axis of Vzz holds 1.87 electrons, and the two across it 1.56 each on average; O4's p orbital along the axis of Vzz holds 1.79 electrons, and the two across it 1.51 each on average. These counts move charge from anions to cations, so they compare only between sites with like neighbours, and to about 0.03 electron. In our tests such counts followed large changes of a gradient, but not always those of about 10%.", "Where the asymmetry is near 1, Vzz's sign and axis say little."]}, "run_times": {"this_property": ["r²SCAN+rVV10 single point with electric field gradients (52 atoms, 72 k-points): 16 s on 16 vCPUs (AMD EPYC).", "r²SCAN+rVV10 single point (52 atoms, 72 k-points): 29 s on 16 vCPUs (AMD EPYC).", "Together these used 12 vCPU-minutes."]}}